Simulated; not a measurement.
{"formula": "InAs", "space_group": "F-43m", "property": "point defect", "of": {"defect": "interstitial Fe"}, "method": {"name": "DD-RSH-CAM supercell at one k-point, with the atoms relaxed from where r²SCAN+rVV10 left them after a search in PBEsol, and corrected for its size, with r²SCAN+rVV10's changes of energy in a larger supercell of 128 atoms", "program": "VASP 6.6.1, with our DFT code for the band gap and the permittivities, and pydefect 0.10.1 for the correction", "known_error": "Only four levels of V to Ni in semiconductors were checked, which were 0.5 eV from measured ones on average and up to 1.2; those tests had no larger supercell and no relaxation in the hybrid. This method failed a later check on impurities of many sorts, though it would have passed without the cases in Ge. It missed 6 of 24 measured levels, and we allowed at most a fifth. With each missed one put at a band edge, it was off by 19% of the gap on average, and a guess of mid-gap by 28%. That leaves out 82 more, which it hadn't settled or hadn't been run for. Of the 17 in hosts other than Ge it missed 3, and was off by 14%, against that guess's 25%."}, "notes": ["Those differ slightly, which adds to the error of any difference between the runs, and can by itself fail a check.", "Charges from +4 to −2 were calculated, in a supercell of 54 atoms whose images lie 12.9 Å apart. There, at one mean-value k-point, away from Γ, VASP relaxed 41 defect structures with PBEsol, and then, with r²SCAN+rVV10, the best at each charge that the defect held. A relaxation stops, often at its first step in the second functional, once it is predicted to gain under 4 meV more in the first or 8 meV in the second, and that gain is counted. One that runs out of steps may have up to 50 meV left. The size correction (after Kumagai and Oba) uses a static permittivity of 14.9, from our DFT code's perturbation theory with r²SCAN. That functional gives this crystal a direct gap of only 0.15 eV, so the permittivity is a rough one, from a coarse k-mesh that avoids the points of high symmetry.", "Only its likeliest places were calculated, so a lower one may have been missed."], "caution": "Some of these results are doubtful; see the notes after them.", "structure": {"cell": {"a": 6.082}, "sites": [["In", "4a", 0, 0, 0], ["As", "4c", 0.25, 0.25, 0.25]], "relaxed_in": "r²SCAN+rVV10", "starting_structure": "a measured one from the Crystallography Open Database"}, "values": {"stable_charges": null, "transition_levels": null}, "ground_state": {"method": "r²SCAN+rVV10", "program": "our DFT code", "energy_above_hull_meV_per_atom": 0, "magnetic_order": "none"}, "notes_on_the_results": {"notes": ["VASP then relaxed the perfect cell and nine of the defect's structures in DD-RSH-CAM, on the same lattice but without dispersion forces. The perfect cell's atoms hardly moved. The valence-band top is the perfect cell's highest level, moved by r²SCAN's step from its k-point to the true top, and the gap of 0.5 eV is DD-RSH-CAM's by our DFT code. DD-RSH-CAM's share of exact exchange falls from 100% at short range to 7% at long range, which is the inverse of the crystal's electronic permittivity, and is half way between at 0.4 Å.", "With r²SCAN+rVV10, VASP also relaxed the states that are stable or nearly so in a larger supercell, of 128 atoms whose images lie 17.2 Å apart, and corrected them likewise. That changed their energies by +0.07 eV at +2 and +0.06 eV at +1. DD-RSH-CAM wasn't run in that cell, and its energies at those charges are given the same changes.", "Its levels in DD-RSH-CAM aren't settled, since not every run finished soundly.", "Counting from the valence-band top, the study from r²SCAN+rVV10's energies, in HSE06's gap of 0.4 eV, has (+2/+1) at 0.41 eV; (+1/0) not settled. That puts (+2/+1) 0.02 eV below HSE06's conduction-band bottom.", "These further numbers aren't settled. By DD-RSH-CAM's own states, at +4, +3, +2, +1, 0, −1 and −2, the charge is +2 throughout the gap.", "This defect has settled charges or levels only in r²SCAN+rVV10, so no other functional confirms them.", "Across a series of dopants between the atoms in this crystal, r²SCAN+rVV10 and HSE06 only partly agree on the trend of the levels that both give as values. Among 6 dopants, 15 pairs of those levels have the same charges and lie at least 5% of the gap apart in some functional, and both put 11 of these pairs in the same order. That leaves out any level that one of them doesn't settle, on which they may agree less. On whether a dopant can turn positive, negative, both or neither anywhere in the gap, they agree for 11 of the 11 whose stable charges both give. DD-RSH-CAM has too few of those levels to be compared.", "The remaining notes are on the crystal's structure and ground state.", "In r²SCAN+rVV10, a gap as narrow as this crystal's is often half the real one, or less."]}, "run_times": {"this_property": ["Our DFT code, r²SCAN DFPT permittivity and Born charges with their ground state (2 atoms, 9×9×9 k-mesh, 14×14×14 k-mesh for the density and further k-points of its own for the field's response): 18 s on 4 vCPUs (Intel Xeon).", "Our DFT code, RPA@r²SCAN dielectric matrix at one q-point with its ground state (2 atoms, 2×2×2 k-mesh, 505 empty bands, 150 eV screening cutoff): 3 s on 4 vCPUs (Intel Xeon).", "Our DFT code, DD-RSH-CAM single point (2 atoms, 7×7×7 k-mesh): 9 s on 16 vCPUs (Intel Xeon).", "Our DFT code, DD-RSH-CAM's screened stand-in single point with band energies, 2 runs (2 atoms, 7×7×7 k-mesh): 13 s (bands at 1 k-point) and 17 s (bands at 2 k-points) on 16 vCPUs (Intel Xeon).", "Our DFT code, r²SCAN single point, 2 runs (2 atoms): 2 s (6×6×6 k-mesh) and 6 s (9×9×9 k-mesh) on 4 vCPUs (AMD EPYC 9R45).", "Our DFT code, r²SCAN single point with band energies, 4 runs (2 atoms, 7×7×7 k-mesh): from 3 s (bands at 2 k-points) to 5 s (bands at 4 k-points) on 4 vCPUs, summing to 16 s.", "Our DFT code, HSE06 single point with band energies, 2 runs (2 atoms, 7×7×7 k-mesh): 5 s (bands at 1 k-point) and 17 s (bands at 2 k-points) on 16 vCPUs (AMD EPYC).", "Our DFT code, r²SCAN DFPT permittivity and Born charges with their ground state (2 atoms, 5×5×5 k-mesh): 16 s on 4 vCPUs (Intel Xeon Platinum 8488C).", "Our DFT code, r²SCAN DFPT Γ-point phonons with their ground state (2 atoms, 5×5×5 k-mesh): 31 s on 4 vCPUs (Intel Xeon Platinum 8259CL).", "pydefect, finite-size charge corrections, 53 runs: 2 to 4 s each on 4 vCPUs, summing to 1.9 min.", "Its runs, timed or not, include those on the perfect crystal, and the semilocal search for the defect's structures."]}}